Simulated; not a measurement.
{"material": "RuSb on Si(001)", "family": "metallic compounds on silicon and germanium", "design": {"semiconductor": "Si", "face": "(001)", "contact": "RuSb"}, "name": "RuSb on Si(001)", "semiconductor": "Si", "semiconductor_face": "(001)", "contact": "RuSb", "contact_structure": "relaxed from COD 9009912", "contact_space_group": "Pnma", "spin": "none, so any magnetic order is left out", "terminating_element": null, "segregated_element": null, "method": "Periodic cells of alternating semiconductor and contact, each with two interfaces and its own orientation of the contact, which takes the strain. The learned potential PET-MAD chose each cell's endings and arrangement. Our DFT code then relaxed all but the semiconductor's middle in r²SCAN (PAW, 480 eV). A barrier joins r²SCAN's Fermi level to the bulk's HSE06 band edges through the electrostatic potential in that middle, with spin–orbit coupling in the valence edge. It and the interface energy are means of the cell's two interfaces. The interface energy is against the bulk semiconductor and the strained contact, whose strain energy is the learned potential's, at the chemical potentials given, which are in the middle of any range that is left free, and against the pure element for any added atoms. That with no reservoir has each cell at the potentials that favour it least, of those that the two crystals allow. A relaxation has settled once its forces are under 0.12 eV/Å and the next step promises under 0.03 eV, or once they are under 0.35 eV/Å and two steps have gained under 0.03 eV.", "check_against_measurements": {"summary": "This method failed its comparison with measurements on such contacts. Against published barriers of 12 compound contacts on Si and Ge, half of them sputtered nitrides and most with one reading, it was 0.30 eV off (root mean square). The difference between two contacts was 0.36 eV off, which is worse than the 0.26 eV of predicting none, and had the right sign in only 7 of 18 pairs that differ by 0.2 eV or more. Three of the nitrides, including the worst miss, had an amorphous layer at the interface, which the calculation lacks, but it fails without them too. SiGe and interface energies are unchecked. So these values are this method's, and aren't known to be a real contact's.", "properties": {}}, "notes": ["every interface is clean and at 0 K; the search lets the outer 3 to 4 Å of each crystal mix, which for a reactive metal can take up most or all of the contact, as that may be only 11 Å thick", "the search is short and can miss the lowest arrangement, and the barriers have no image lowering or band bending", "the k-mesh is shifted to leave out the zone's centre, so states at a band's very edge aren't sampled; a negative barrier means that the Fermi level lies in the band, and its size is rough", "VASP supplied the band edges' small steps from the k-mesh to the true extrema, and the spin–orbit shift"], "caution": "Some of these results are doubtful; see the notes after them.", "electron_barrier_eV": 0.6, "hole_barrier_eV": 0.52, "hse06_band_gap_eV": 1.12, "interface_energy_J_per_m2": 0.01, "interface_energy_with_no_reservoir_J_per_m2": 0.15, "values_are": "means over the cells", "cells_without_a_result": 0, "barrier_standard_error_eV": 0.1, "barrier_standard_error_is": "from the 0.14 eV by which such a contact's cells usually scatter", "chemical_potentials_against_the_elements_eV": {"Si": 0.0, "Ru": -0.15, "Sb": -0.15}, "cells": [{"contact_face": "(001)", "contact_strains_percent": [0.7, -1.8], "area_angstrom2": 88.8, "formula": "Ru43Sb32Si105", "electron_barrier_eV": 0.56, "hole_barrier_eV": 0.55, "interface_energy_J_per_m2": -0.08, "rough_electron_barriers_at_the_semiconductors_upper_and_lower_faces_from_the_field_in_its_middle_eV": [0.64, 0.49], "k_mesh": [4, 2, 1], "largest_force_eV_per_angstrom": 0.087, "relaxation_settled": true, "thickest_mixed_layer_angstrom": 2.0, "contact_atoms": 75, "contact_atoms_over_3.6_angstrom_from_the_semiconductors": 39, "structure_from_the_learned_potential": {"lattice_angstrom": [[7.693, 0.0, 0.0], [0.0, 11.539, 0.0], [0.138, 0.976, 38.07]], "species": ["Sb", "Sb", "Sb", "Sb", "Sb", "Sb", "Sb", "Sb", "Ru", "Ru", "Ru", "Ru", "Ru", "Si", "Ru", "Ru", "Si", "Ru", "Si", "Si", "Si", "Si", "Si", "Si", "Ru", "Si", "Si", "Ru", "Si", "Si", "Si", "Si", "Si", "Si", "Si", "Si", "Si", "Si", "Si", "Si", "Si", "Si", "Si", "Si", "Si", "Si", "Si", "Si", "Si", "Si", "Si", "Si", "Si", "Si", "Si", "Si", "Si", "Si", "Si", "Si", "Si", "Si", "Si", "Si", "Si", "Si", "Si", "Si", "Si", "Si", "Si", "Si", "Si", "Si", "Si", "Si", "Si", "Si", "Si", "Si", "Si", "Si", "Si", "Si", "Si", "Si", "Si", "Si", "Si", "Si", "Si", "Si", "Si", "Si", "Si", "Si", "Si", "Si", "Si", "Si", "Si", "Si", "Si", "Si", "Si", "Si", "Si", "Si", "Si", "Si", "Si", "Si", "Si", "Si", "Si", "Si", "Si", "Si", "Si", "Ru", "Si", "Si", "Ru", "Ru", "Si", "Ru", "Ru", "Si", "Ru", "Ru", "Ru", "Ru", "Sb", "Sb", "Sb", "Sb", "Sb", "Sb", "Sb", "Sb", "Ru", "Ru", "Ru", "Ru", "Ru", "Ru", "Ru", "Ru", "Sb", "Sb", "Sb", "Sb", "Sb", "Sb", "Sb", "Sb", "Ru", "Ru", "Ru", "Ru", "Ru", "Ru", "Ru", "Ru", "Sb", "Sb", "Sb", "Sb", "Sb", "Sb", "Sb", "Sb", "Ru", "Ru", "Ru", "Ru", "Ru", "Ru", "Ru", "Ru"], "cartesian_positions_angstrom": [[7.466, 8.032, -14.475], [7.487, 2.202, -14.461], [3.704, 1.959, -14.374], [3.684, 7.619, -14.379], [5.583, 4.559, -13.414], [5.468, 10.356, -13.363], [1.73, 4.455, -13.331], [1.789, 10.16, -13.19], [7.504, 6.232, -12.487], [0.17, 0.427, -11.972], [3.524, 0.378, -11.897], [3.826, 8.868, -11.887], [3.959, 3.212, -11.879], [5.685, 1.481, -11.81], [7.404, 3.274, -11.884], [3.098, 6.156, -11.869], [5.398, 7.047, -11.751], [7.039, 8.995, -11.768], [1.825, 2.115, -11.671], [1.463, 7.862, -11.406], [7.542, 5.195, -10.355], [4.088, 4.925, -10.169], [0.251, 10.389, -10.131], [3.605, 10.366, -10.093], [5.803, 11.279, -9.983], [7.618, 1.812, -9.968], [3.79, 1.783, -9.934], [1.929, 4.037, -9.934], [5.596, 8.887, -9.818], [1.932, 6.378, -9.579], [5.84, 5.56, -8.788], [1.847, 1.859, -8.615], [1.926, 9.845, -8.623], [5.709, 1.913, -8.598], [5.736, 7.649, -7.726], [1.971, 7.73, -7.616], [5.765, 11.424, -7.535], [1.922, 3.916, -7.541], [5.791, 3.826, -7.301], [1.903, 0.058, -7.188], [3.921, -0.008, -6.076], [3.795, 3.856, -6.106], [3.875, 7.695, -6.21], [-0.099, -0.006, -6.064], [0.072, 3.852, -6.09], [-0.013, 7.694, -6.258], [3.846, 1.923, -4.76], [3.846, 5.77, -4.76], [3.846, 9.616, -4.76], [0.0, 1.923, -4.76], [0.0, 5.77, -4.76], [0.0, 9.616, -4.76], [5.77, 9.616, -3.4], [5.77, 1.923, -3.4], [5.77, 5.77, -3.4], [1.923, 9.616, -3.4], [1.923, 1.923, -3.4], [1.923, 5.77, -3.4], [5.77, 11.539, -2.04], [5.77, 3.846, -2.04], [5.77, 7.693, -2.04], [1.923, 11.539, -2.04], [1.923, 3.846, -2.04], [1.923, 7.693, -2.04], [0.0, 7.693, -0.68], [0.0, 0.0, -0.68], [0.0, 3.846, -0.68], [3.846, 7.693, -0.68], [3.846, 0.0, -0.68], [3.846, 3.846, -0.68], [0.0, 9.616, 0.68], [0.0, 1.923, 0.68], [0.0, 5.77, 0.68], [3.846, 9.616, 0.68], [3.846, 1.923, 0.68], [3.846, 5.77, 0.68], [1.923, 5.77, 2.04], [1.923, 9.616, 2.04], [1.923, 1.923, 2.04], [5.77, 5.77, 2.04], [5.77, 9.616, 2.04], [5.77, 1.923, 2.04], [1.923, 7.693, 3.4], [1.923, 11.539, 3.4], [1.923, 3.846, 3.4], [5.77, 7.693, 3.4], [5.77, 11.539, 3.4], [5.77, 3.846, 3.4], [3.846, 3.846, 4.76], [3.846, 7.693, 4.76], [3.846, 0.0, 4.76], [0.0, 3.846, 4.76], [0.0, 7.693, 4.76], [0.0, 0.0, 4.76], [3.874, 5.778, 6.185], [3.839, 9.616, 6.084], [3.84, 1.916, 6.085], [7.686, 5.765, 6.213], [7.679, 9.612, 6.088], [7.692, 1.927, 6.105], [1.914, 9.611, 7.41], [5.753, 9.574, 7.427], [5.753, 1.891, 7.433], [1.931, 1.933, 7.45], [1.956, 5.848, 7.588], [5.763, 5.755, 7.67], [1.894, 11.514, 8.754], [5.741, 11.5, 8.747], [2.036, 3.835, 8.83], [5.744, 7.792, 8.947], [1.93, 7.848, 8.948], [5.67, 3.671, 8.945], [7.654, 11.4, 10.133], [3.816, 11.429, 10.117], [7.67, 8.201, 10.289], [3.847, 8.165, 10.357], [0.135, 5.373, 10.628], [4.015, 3.193, 10.58], [7.178, 2.999, 10.658], [1.738, 3.527, 11.038], [5.714, 0.072, 11.889], [1.878, 11.064, 11.875], [7.494, 9.923, 12.011], [3.97, 9.962, 12.019], [5.674, 5.848, 12.15], [3.645, 1.285, 12.101], [0.079, 1.248, 12.161], [1.954, 5.449, 12.3], [0.135, 7.021, 12.377], [3.67, 7.076, 12.456], [4.008, 4.229, 12.734], [7.339, 4.225, 12.807], [1.887, 8.656, 13.563], [5.723, 8.398, 13.588], [1.889, 2.552, 13.703], [5.651, 2.43, 13.712], [3.764, -0.012, 14.69], [7.662, 0.227, 14.774], [7.644, 6.08, 14.916], [3.793, 5.881, 14.895], [5.815, 10.07, 15.598], [5.795, 4.286, 15.593], [1.766, 10.083, 15.693], [1.782, 4.293, 15.561], [5.625, 7.219, 16.188], [5.609, 1.362, 16.133], [1.964, 7.214, 16.186], [1.966, 1.382, 16.164], [3.805, 8.958, 17.021], [3.794, 3.143, 16.998], [7.626, 8.802, 17.034], [7.639, 3.003, 16.985], [5.721, 11.222, 18.142], [5.72, 5.421, 18.117], [1.867, 11.191, 18.153], [1.876, 5.436, 18.082], [3.754, 1.365, 18.954], [3.775, 7.142, 18.944], [7.674, 1.333, 18.958], [7.658, 7.099, 18.955], [3.8, 10.028, 19.525], [3.759, 4.253, 19.501], [7.63, 9.987, 19.514], [7.685, 4.206, 19.467], [5.716, 8.309, 20.296], [5.719, 2.557, 20.259], [1.867, 8.331, 20.358], [1.869, 2.538, 20.386], [3.766, 0.3, 21.465], [3.792, 6.071, 21.439], [7.678, 0.124, 21.462], [7.676, 5.868, 21.408], [5.582, 10.093, 22.26], [5.614, 4.288, 22.225], [2.0, 10.072, 22.369], [2.005, 4.292, 22.321], [5.883, 7.217, 22.74], [5.834, 1.445, 22.76], [1.732, 7.207, 22.847], [1.767, 1.412, 22.97]]}, "structure_relaxed_in_r2scan": {"lattice_angstrom": [[7.693, 0.0, 0.0], [0.0, 11.539, 0.0], [0.213, 1.019, 38.007]], "species": ["Sb", "Sb", "Sb", "Sb", "Sb", "Sb", "Sb", "Sb", "Ru", "Ru", "Ru", "Ru", "Ru", "Si", "Ru", "Ru", "Si", "Ru", "Si", "Si", "Si", "Si", "Si", "Si", "Ru", "Si", "Si", "Ru", "Si", "Si", "Si", "Si", "Si", "Si", "Si", "Si", "Si", "Si", "Si", "Si", "Si", "Si", "Si", "Si", "Si", "Si", "Si", "Si", "Si", "Si", "Si", "Si", "Si", "Si", "Si", "Si", "Si", "Si", "Si", "Si", "Si", "Si", "Si", "Si", "Si", "Si", "Si", "Si", "Si", "Si", "Si", "Si", "Si", "Si", "Si", "Si", "Si", "Si", "Si", "Si", "Si", "Si", "Si", "Si", "Si", "Si", "Si", "Si", "Si", "Si", "Si", "Si", "Si", "Si", "Si", "Si", "Si", "Si", "Si", "Si", "Si", "Si", "Si", "Si", "Si", "Si", "Si", "Si", "Si", "Si", "Si", "Si", "Si", "Si", "Si", "Si", "Si", "Si", "Si", "Ru", "Si", "Si", "Ru", "Ru", "Si", "Ru", "Ru", "Si", "Ru", "Ru", "Ru", "Ru", "Sb", "Sb", "Sb", "Sb", "Sb", "Sb", "Sb", "Sb", "Ru", "Ru", "Ru", "Ru", "Ru", "Ru", "Ru", "Ru", "Sb", "Sb", "Sb", "Sb", "Sb", "Sb", "Sb", "Sb", "Ru", "Ru", "Ru", "Ru", "Ru", "Ru", "Ru", "Ru", "Sb", "Sb", "Sb", "Sb", "Sb", "Sb", "Sb", "Sb", "Ru", "Ru", "Ru", "Ru", "Ru", "Ru", "Ru", "Ru"], "cartesian_positions_angstrom": [[7.374, 7.982, -14.473], [7.43, 2.126, -14.468], [3.609, 2.004, -14.393], [3.594, 7.567, -14.31], [5.554, 4.438, -13.446], [5.402, 10.21, -13.368], [1.68, 4.452, -13.331], [1.71, 10.051, -13.079], [7.366, 6.185, -12.55], [0.102, 0.385, -11.951], [3.558, 0.36, -12.01], [3.831, 8.816, -11.824], [3.878, 3.197, -11.872], [5.679, 1.476, -11.927], [7.417, 3.239, -11.898], [3.015, 6.122, -11.753], [5.32, 6.976, -11.702], [6.926, 8.966, -11.67], [1.797, 2.075, -11.707], [1.128, 7.583, -11.236], [7.565, 5.214, -10.398], [4.119, 4.855, -10.15], [0.166, 10.385, -10.084], [3.524, 10.412, -10.129], [5.714, 11.313, -9.984], [7.647, 1.818, -9.96], [3.836, 1.695, -9.961], [1.931, 3.988, -9.93], [5.485, 8.906, -9.789], [1.946, 6.287, -9.45], [5.867, 5.587, -8.815], [1.909, 1.804, -8.619], [1.873, 9.828, -8.643], [5.763, 1.916, -8.579], [5.7, 7.665, -7.718], [1.957, 7.73, -7.581], [5.771, 11.414, -7.555], [1.939, 3.878, -7.555], [5.788, 3.855, -7.314], [1.901, 0.018, -7.162], [3.938, -0.008, -6.082], [3.8, 3.86, -6.112], [3.862, 7.698, -6.184], [-0.111, -0.01, -6.062], [0.076, 3.845, -6.103], [-0.041, 7.698, -6.251], [3.846, 1.923, -4.76], [3.846, 5.77, -4.76], [3.846, 9.616, -4.76], [0.0, 1.923, -4.76], [0.0, 5.77, -4.76], [0.0, 9.616, -4.76], [5.77, 9.616, -3.4], [5.77, 1.923, -3.4], [5.77, 5.77, -3.4], [1.923, 9.616, -3.4], [1.923, 1.923, -3.4], [1.923, 5.77, -3.4], [5.77, 11.539, -2.04], [5.77, 3.846, -2.04], [5.77, 7.693, -2.04], [1.923, 11.539, -2.04], [1.923, 3.846, -2.04], [1.923, 7.693, -2.04], [0.0, 7.693, -0.68], [0.0, 0.0, -0.68], [0.0, 3.846, -0.68], [3.846, 7.693, -0.68], [3.846, 0.0, -0.68], [3.846, 3.846, -0.68], [0.0, 9.616, 0.68], [0.0, 1.923, 0.68], [0.0, 5.77, 0.68], [3.846, 9.616, 0.68], [3.846, 1.923, 0.68], [3.846, 5.77, 0.68], [1.923, 5.77, 2.04], [1.923, 9.616, 2.04], [1.923, 1.923, 2.04], [5.77, 5.77, 2.04], [5.77, 9.616, 2.04], [5.77, 1.923, 2.04], [1.923, 7.693, 3.4], [1.923, 11.539, 3.4], [1.923, 3.846, 3.4], [5.77, 7.693, 3.4], [5.77, 11.539, 3.4], [5.77, 3.846, 3.4], [3.846, 3.846, 4.76], [3.846, 7.693, 4.76], [3.846, 0.0, 4.76], [0.0, 3.846, 4.76], [0.0, 7.693, 4.76], [0.0, 0.0, 4.76], [3.87, 5.782, 6.18], [3.855, 9.618, 6.077], [3.855, 1.917, 6.084], [7.673, 5.768, 6.22], [7.69, 9.611, 6.09], [7.69, 1.927, 6.103], [1.936, 9.617, 7.401], [5.762, 9.575, 7.426], [5.761, 1.899, 7.447], [1.939, 1.933, 7.438], [1.951, 5.868, 7.591], [5.747, 5.777, 7.681], [1.914, 11.52, 8.751], [5.756, 11.493, 8.756], [2.06, 3.842, 8.804], [5.76, 7.814, 8.974], [1.965, 7.872, 8.956], [5.685, 3.696, 8.954], [7.684, 11.384, 10.14], [3.826, 11.411, 10.138], [7.705, 8.226, 10.277], [3.865, 8.188, 10.387], [0.116, 5.318, 10.554], [4.003, 3.116, 10.533], [7.208, 2.921, 10.626], [1.749, 3.55, 11.008], [5.727, 0.059, 11.899], [1.88, 11.11, 12.002], [7.52, 9.909, 12.03], [3.962, 9.972, 12.086], [5.675, 5.856, 12.108], [3.679, 1.269, 12.105], [0.069, 1.214, 12.17], [1.976, 5.48, 12.18], [0.123, 6.976, 12.307], [3.674, 7.087, 12.464], [4.024, 4.235, 12.659], [7.321, 4.19, 12.757], [1.849, 8.617, 13.556], [5.754, 8.378, 13.555], [1.873, 2.632, 13.663], [5.641, 2.421, 13.679], [3.747, 0.008, 14.67], [7.653, 0.256, 14.774], [7.647, 6.049, 14.864], [3.764, 5.779, 14.884], [5.829, 10.071, 15.556], [5.796, 4.28, 15.561], [1.741, 10.066, 15.675], [1.757, 4.265, 15.653], [5.572, 7.224, 16.06], [5.593, 1.371, 16.091], [1.984, 7.19, 16.118], [1.953, 1.374, 16.143], [3.8, 8.976, 16.979], [3.796, 3.149, 16.994], [7.605, 8.769, 16.998], [7.6, 2.994, 16.995], [5.711, 11.246, 18.087], [5.707, 5.484, 18.039], [1.85, 11.192, 18.138], [1.862, 5.426, 18.104], [3.737, 1.364, 18.923], [3.742, 7.164, 18.883], [7.684, 1.349, 18.972], [7.678, 7.135, 18.958], [3.823, 10.038, 19.481], [3.841, 4.272, 19.475], [7.576, 10.017, 19.472], [7.58, 4.235, 19.422], [5.695, 8.311, 20.258], [5.7, 2.502, 20.247], [1.87, 8.394, 20.338], [1.877, 2.591, 20.313], [3.743, 0.293, 21.424], [3.777, 6.084, 21.387], [7.67, 0.166, 21.459], [7.665, 5.855, 21.372], [5.562, 10.073, 22.22], [5.638, 4.268, 22.141], [1.997, 10.07, 22.39], [1.985, 4.283, 22.257], [5.853, 7.206, 22.692], [5.755, 1.424, 22.82], [1.711, 7.223, 22.767], [1.829, 1.36, 22.992]]}}, {"contact_face": "(011)", "contact_strains_percent": [0.9, -1.8], "area_angstrom2": 88.8, "formula": "Ru42Sb32Si110", "electron_barrier_eV": 0.64, "hole_barrier_eV": 0.48, "interface_energy_J_per_m2": 0.1, "depth_of_the_deepest_atom_whose_bonding_differs_from_the_bulks_angstrom": 4.5, "k_mesh": [4, 2, 1], "largest_force_eV_per_angstrom": 0.116, "relaxation_settled": true, "thickest_mixed_layer_angstrom": 2.2, "contact_atoms": 74, "contact_atoms_over_3.6_angstrom_from_the_semiconductors": 40, "structure_from_the_learned_potential": {"lattice_angstrom": [[7.693, 0.0, 0.0], [0.0, 11.539, 0.0], [-2.424, -5.157, 38.858]], "species": ["Sb", "Sb", "Sb", "Sb", "Sb", "Sb", "Sb", "Sb", "Ru", "Ru", "Ru", "Ru", "Ru", "Ru", "Si", "Si", "Si", "Si", "Ru", "Si", "Ru", "Si", "Si", "Si", "Si", "Si", "Si", "Si", "Si", "Ru", "Si", "Si", "Si", "Si", "Si", "Si", "Si", "Si", "Si", "Si", "Si", "Si", "Si", "Si", "Si", "Si", "Si", "Si", "Si", "Si", "Si", "Si", "Si", "Si", "Si", "Si", "Si", "Si", "Si", "Si", "Si", "Si", "Si", "Si", "Si", "Si", "Si", "Si", "Si", "Si", "Si", "Si", "Si", "Si", "Si", "Si", "Si", "Si", "Si", "Si", "Si", "Si", "Si", "Si", "Si", "Si", "Si", "Si", "Si", "Si", "Si", "Si", "Si", "Si", "Si", "Si", "Si", "Si", "Si", "Si", "Si", "Si", "Si", "Si", "Si", "Si", "Si", "Si", "Si", "Si", "Si", "Si", "Si", "Si", "Si", "Ru", "Si", "Si", "Si", "Si", "Si", "Si", "Si", "Ru", "Si", "Si", "Si", "Si", "Si", "Ru", "Ru", "Ru", "Ru", "Ru", "Ru", "Ru", "Sb", "Sb", "Sb", "Sb", "Sb", "Sb", "Sb", "Sb", "Ru", "Ru", "Ru", "Ru", "Ru", "Ru", "Ru", "Ru", "Sb", "Sb", "Sb", "Sb", "Sb", "Sb", "Sb", "Sb", "Ru", "Ru", "Ru", "Ru", "Ru", "Ru", "Ru", "Ru", "Sb", "Sb", "Sb", "Sb", "Sb", "Sb", "Sb", "Sb", "Ru", "Ru", "Ru", "Ru", "Ru", "Ru", "Ru", "Ru"], "cartesian_positions_angstrom": [[4.48, 0.784, -16.384], [4.48, 6.567, -16.405], [0.666, 0.237, -16.29], [0.675, 5.951, -16.323], [6.518, 8.797, -15.3], [6.69, 3.176, -15.242], [2.685, 3.537, -15.212], [2.604, 9.369, -15.204], [4.884, 4.868, -14.262], [4.501, 10.962, -14.074], [4.37, 7.804, -13.914], [0.57, 4.805, -13.863], [7.648, 10.696, -13.844], [1.158, 7.732, -13.529], [6.04, 1.248, -13.502], [2.864, 5.883, -13.46], [6.489, 6.579, -13.438], [2.282, 0.126, -13.21], [3.807, 2.021, -12.693], [5.69, 9.37, -12.651], [0.533, 1.793, -12.615], [2.105, 3.631, -12.268], [1.336, 9.673, -12.212], [5.063, 4.054, -12.1], [3.151, 7.822, -11.835], [7.382, 3.965, -11.656], [4.598, 11.485, -11.671], [7.105, 11.458, -11.539], [7.478, 7.675, -11.509], [1.85, 5.806, -11.327], [3.883, 2.451, -10.298], [3.837, 9.642, -10.309], [3.843, 4.973, -10.278], [0.111, 1.976, -10.265], [0.06, 9.635, -10.088], [7.462, 5.762, -10.047], [5.805, 1.953, -8.961], [2.003, 1.978, -8.887], [1.853, 5.775, -8.866], [5.72, 9.546, -8.853], [2.008, 9.684, -8.794], [5.55, 5.709, -8.776], [5.77, 11.546, -7.564], [1.947, 7.706, -7.502], [1.919, 3.86, -7.486], [1.96, 0.072, -7.475], [5.722, 7.661, -7.463], [5.797, 3.79, -7.458], [3.884, 0.012, -6.13], [3.85, 3.838, -6.123], [3.825, 7.694, -6.096], [-0.005, 0.011, -6.153], [0.015, 3.846, -6.107], [0.0, 7.682, -6.142], [3.846, 1.923, -4.76], [3.846, 5.77, -4.76], [3.846, 9.616, -4.76], [0.0, 1.923, -4.76], [0.0, 5.77, -4.76], [0.0, 9.616, -4.76], [5.77, 9.616, -3.4], [5.77, 1.923, -3.4], [5.77, 5.77, -3.4], [1.923, 9.616, -3.4], [1.923, 1.923, -3.4], [1.923, 5.77, -3.4], [5.77, 11.539, -2.04], [5.77, 3.846, -2.04], [5.77, 7.693, -2.04], [1.923, 11.539, -2.04], [1.923, 3.846, -2.04], [1.923, 7.693, -2.04], [0.0, 7.693, -0.68], [0.0, 0.0, -0.68], [0.0, 3.846, -0.68], [3.846, 7.693, -0.68], [3.846, 0.0, -0.68], [3.846, 3.846, -0.68], [0.0, 9.616, 0.68], [0.0, 1.923, 0.68], [0.0, 5.77, 0.68], [3.846, 9.616, 0.68], [3.846, 1.923, 0.68], [3.846, 5.77, 0.68], [1.923, 5.77, 2.04], [1.923, 9.616, 2.04], [1.923, 1.923, 2.04], [5.77, 5.77, 2.04], [5.77, 9.616, 2.04], [5.77, 1.923, 2.04], [1.923, 7.693, 3.4], [1.923, 11.539, 3.4], [1.923, 3.846, 3.4], [5.77, 7.693, 3.4], [5.77, 11.539, 3.4], [5.77, 3.846, 3.4], [3.846, 3.846, 4.76], [3.846, 7.693, 4.76], [3.846, 0.0, 4.76], [0.0, 3.846, 4.76], [0.0, 7.693, 4.76], [0.0, 0.0, 4.76], [3.68, 5.757, 6.198], [3.891, 9.622, 6.07], [3.886, 1.955, 6.113], [7.736, 5.763, 6.146], [7.693, 9.572, 6.158], [7.658, 1.952, 6.097], [5.712, 5.02, 7.058], [2.007, 9.465, 7.42], [1.905, 1.976, 7.391], [5.787, 2.498, 7.436], [5.742, 9.533, 7.51], [1.394, 5.81, 8.108], [2.225, 11.46, 8.561], [3.777, 5.756, 8.635], [5.113, 7.791, 9.058], [1.98, 3.721, 9.007], [2.629, 7.899, 9.116], [5.791, 4.363, 9.225], [6.259, 11.219, 9.116], [0.568, 1.195, 9.694], [4.04, 0.692, 9.749], [5.917, 2.025, 9.756], [0.317, 7.021, 9.905], [3.816, 3.601, 10.55], [3.909, 9.321, 10.704], [-0.036, 10.073, 10.678], [7.618, 4.322, 10.87], [1.995, 5.492, 11.141], [2.096, 11.298, 11.055], [6.23, 8.188, 11.144], [1.563, 2.677, 11.206], [1.679, 8.417, 11.289], [5.416, 5.15, 11.41], [5.356, 11.096, 11.39], [3.832, 7.093, 12.472], [7.56, 0.799, 12.552], [-0.014, 6.566, 12.671], [3.672, 1.298, 12.6], [1.984, 4.306, 13.615], [1.985, 10.076, 13.603], [5.833, 3.769, 13.64], [5.839, 9.448, 13.631], [4.205, 11.21, 14.594], [4.167, 5.474, 14.596], [0.288, 2.529, 14.462], [0.338, 8.307, 14.58], [3.663, 8.337, 14.832], [3.668, 2.583, 14.846], [7.544, 11.17, 14.922], [7.516, 5.416, 15.002], [2.003, 0.839, 15.856], [2.014, 6.612, 15.866], [5.844, 1.397, 15.85], [5.817, 7.191, 15.895], [3.941, 10.019, 16.957], [3.943, 4.279, 16.957], [0.106, 9.433, 16.989], [0.105, 3.644, 16.952], [6.118, 11.213, 17.894], [6.113, 5.443, 17.918], [2.299, 2.515, 17.938], [2.296, 8.274, 17.949], [5.62, 8.333, 18.278], [5.634, 2.563, 18.22], [1.767, 11.165, 18.202], [1.751, 5.394, 18.191], [3.963, 0.783, 19.162], [3.943, 6.552, 19.218], [0.105, 1.377, 19.187], [0.101, 7.133, 19.206], [5.914, 10.076, 20.294], [5.911, 4.294, 20.281], [2.088, 9.477, 20.286], [2.089, 3.733, 20.284], [0.411, 11.22, 21.266], [0.384, 5.432, 21.3], [4.267, 2.505, 21.228], [4.266, 8.294, 21.328], [7.596, 8.351, 21.57], [7.563, 2.58, 21.544], [3.719, 11.173, 21.548], [3.759, 5.407, 21.643]]}, "structure_relaxed_in_r2scan": {"lattice_angstrom": [[7.693, 0.0, 0.0], [0.0, 11.539, 0.0], [-2.46, -5.19, 38.851]], "species": ["Sb", "Sb", "Sb", "Sb", "Sb", "Sb", "Sb", "Sb", "Ru", "Ru", "Ru", "Ru", "Ru", "Ru", "Si", "Si", "Si", "Si", "Ru", "Si", "Ru", "Si", "Si", "Si", "Si", "Si", "Si", "Si", "Si", "Ru", "Si", "Si", "Si", "Si", "Si", "Si", "Si", "Si", "Si", "Si", "Si", "Si", "Si", "Si", "Si", "Si", "Si", "Si", "Si", "Si", "Si", "Si", "Si", "Si", "Si", "Si", "Si", "Si", "Si", "Si", "Si", "Si", "Si", "Si", "Si", "Si", "Si", "Si", "Si", "Si", "Si", "Si", "Si", "Si", "Si", "Si", "Si", "Si", "Si", "Si", "Si", "Si", "Si", "Si", "Si", "Si", "Si", "Si", "Si", "Si", "Si", "Si", "Si", "Si", "Si", "Si", "Si", "Si", "Si", "Si", "Si", "Si", "Si", "Si", "Si", "Si", "Si", "Si", "Si", "Si", "Si", "Si", "Si", "Si", "Si", "Ru", "Si", "Si", "Si", "Si", "Si", "Si", "Si", "Ru", "Si", "Si", "Si", "Si", "Si", "Ru", "Ru", "Ru", "Ru", "Ru", "Ru", "Ru", "Sb", "Sb", "Sb", "Sb", "Sb", "Sb", "Sb", "Sb", "Ru", "Ru", "Ru", "Ru", "Ru", "Ru", "Ru", "Ru", "Sb", "Sb", "Sb", "Sb", "Sb", "Sb", "Sb", "Sb", "Ru", "Ru", "Ru", "Ru", "Ru", "Ru", "Ru", "Ru", "Sb", "Sb", "Sb", "Sb", "Sb", "Sb", "Sb", "Sb", "Ru", "Ru", "Ru", "Ru", "Ru", "Ru", "Ru", "Ru"], "cartesian_positions_angstrom": [[4.469, 0.782, -16.361], [4.486, 6.63, -16.473], [0.652, 0.317, -16.27], [0.686, 6.012, -16.336], [6.495, 8.814, -15.31], [6.639, 3.223, -15.215], [2.645, 3.644, -15.27], [2.53, 9.469, -15.214], [4.864, 4.948, -14.324], [4.472, 10.936, -14.036], [4.285, 7.835, -14.001], [0.561, 4.872, -13.854], [7.641, 10.693, -13.882], [1.089, 7.774, -13.56], [6.042, 1.183, -13.452], [2.825, 5.935, -13.527], [6.434, 6.618, -13.453], [2.268, 0.116, -13.166], [3.827, 1.977, -12.663], [5.649, 9.322, -12.67], [0.528, 1.742, -12.603], [2.082, 3.619, -12.331], [1.307, 9.687, -12.201], [5.042, 4.078, -12.173], [3.134, 7.836, -11.878], [7.362, 3.956, -11.622], [4.615, 11.48, -11.628], [7.122, 11.458, -11.524], [7.389, 7.717, -11.537], [1.852, 5.812, -11.372], [3.892, 2.452, -10.269], [3.842, 9.638, -10.284], [3.842, 4.932, -10.301], [0.101, 2.023, -10.238], [0.048, 9.634, -10.052], [7.47, 5.81, -10.06], [5.801, 1.921, -8.945], [2.007, 1.965, -8.884], [1.833, 5.787, -8.89], [5.714, 9.54, -8.82], [2.007, 9.676, -8.776], [5.537, 5.688, -8.797], [5.759, 11.537, -7.54], [1.952, 7.694, -7.506], [1.927, 3.864, -7.505], [1.95, 0.067, -7.469], [5.727, 7.635, -7.464], [5.803, 3.78, -7.463], [3.868, 0.01, -6.12], [3.852, 3.84, -6.13], [3.828, 7.69, -6.097], [-0.009, 0.009, -6.144], [0.023, 3.848, -6.112], [0.004, 7.679, -6.143], [3.846, 1.923, -4.76], [3.846, 5.77, -4.76], [3.846, 9.616, -4.76], [0.0, 1.923, -4.76], [0.0, 5.77, -4.76], [0.0, 9.616, -4.76], [5.77, 9.616, -3.4], [5.77, 1.923, -3.4], [5.77, 5.77, -3.4], [1.923, 9.616, -3.4], [1.923, 1.923, -3.4], [1.923, 5.77, -3.4], [5.77, 11.539, -2.04], [5.77, 3.846, -2.04], [5.77, 7.693, -2.04], [1.923, 11.539, -2.04], [1.923, 3.846, -2.04], [1.923, 7.693, -2.04], [0.0, 7.693, -0.68], [0.0, 0.0, -0.68], [0.0, 3.846, -0.68], [3.846, 7.693, -0.68], [3.846, 0.0, -0.68], [3.846, 3.846, -0.68], [0.0, 9.616, 0.68], [0.0, 1.923, 0.68], [0.0, 5.77, 0.68], [3.846, 9.616, 0.68], [3.846, 1.923, 0.68], [3.846, 5.77, 0.68], [1.923, 5.77, 2.04], [1.923, 9.616, 2.04], [1.923, 1.923, 2.04], [5.77, 5.77, 2.04], [5.77, 9.616, 2.04], [5.77, 1.923, 2.04], [1.923, 7.693, 3.4], [1.923, 11.539, 3.4], [1.923, 3.846, 3.4], [5.77, 7.693, 3.4], [5.77, 11.539, 3.4], [5.77, 3.846, 3.4], [3.846, 3.846, 4.76], [3.846, 7.693, 4.76], [3.846, 0.0, 4.76], [0.0, 3.846, 4.76], [0.0, 7.693, 4.76], [0.0, 0.0, 4.76], [3.658, 5.762, 6.2], [3.892, 9.626, 6.076], [3.926, 1.945, 6.087], [7.705, 5.767, 6.153], [7.696, 9.571, 6.161], [7.698, 1.948, 6.097], [5.679, 4.995, 7.054], [2.007, 9.472, 7.435], [1.978, 2.001, 7.353], [5.814, 2.457, 7.426], [5.746, 9.522, 7.521], [1.338, 5.793, 8.129], [2.212, 11.494, 8.557], [3.749, 5.738, 8.664], [5.092, 7.807, 9.102], [2.002, 3.724, 8.978], [2.611, 7.881, 9.134], [5.734, 4.266, 9.23], [6.254, 11.174, 9.161], [0.541, 1.086, 9.786], [4.011, 0.697, 9.807], [5.93, 1.968, 9.766], [0.287, 6.939, 9.986], [3.794, 3.758, 10.597], [3.88, 9.345, 10.698], [-0.016, 10.059, 10.674], [7.712, 4.367, 10.802], [2.107, 5.503, 11.244], [2.127, 11.278, 11.109], [6.223, 8.201, 11.183], [1.634, 2.691, 11.16], [1.666, 8.384, 11.292], [5.581, 5.24, 11.363], [5.36, 11.112, 11.43], [3.872, 7.172, 12.473], [7.566, 0.833, 12.559], [0.02, 6.559, 12.723], [3.685, 1.328, 12.606], [1.956, 4.294, 13.648], [1.962, 10.101, 13.611], [5.835, 3.831, 13.62], [5.818, 9.491, 13.644], [4.163, 11.232, 14.594], [4.124, 5.48, 14.582], [0.234, 2.548, 14.509], [0.296, 8.352, 14.581], [3.666, 8.352, 14.834], [3.696, 2.594, 14.852], [7.528, 11.203, 14.927], [7.508, 5.424, 15.054], [1.995, 0.865, 15.866], [1.992, 6.666, 15.854], [5.826, 1.394, 15.867], [5.8, 7.198, 15.896], [3.918, 10.053, 16.964], [3.922, 4.314, 16.951], [0.083, 9.462, 16.987], [0.07, 3.655, 16.984], [6.098, 11.228, 17.926], [6.09, 5.469, 17.936], [2.282, 2.548, 17.962], [2.266, 8.306, 17.962], [5.598, 8.357, 18.262], [5.599, 2.581, 18.206], [1.757, 11.193, 18.2], [1.731, 5.43, 18.15], [3.944, 0.79, 19.156], [3.919, 6.577, 19.213], [0.086, 1.404, 19.168], [0.084, 7.167, 19.185], [5.872, 10.062, 20.31], [5.866, 4.3, 20.264], [2.052, 9.502, 20.296], [2.042, 3.796, 20.268], [0.36, 11.239, 21.223], [0.303, 5.457, 21.277], [4.207, 2.53, 21.188], [4.191, 8.306, 21.346], [7.579, 8.344, 21.578], [7.529, 2.604, 21.536], [3.726, 11.192, 21.564], [3.743, 5.43, 21.613]]}}], "notes_on_the_results": {"notes": ["in all of its cells the two crystals have mixed, so the interface isn't abrupt: the barrier there is that of the mixed layer found, and not of the contact's own crystal and face, and the interface energy includes the heat of that reaction, as far as this thin cell and short search let it go", "the search could add or remove atoms at the chemical potentials given, as if from a reservoir, and the interface energy includes what that gained; had the two crystals been their only source, with pure elements left over, the same cells would give 0.15 J/m², or less if those elements reacted in turn"]}, "run_times": ["structure search with the learned potential PET-MAD, 2 runs (180 to 184 atoms): 621 to 1,117 s each on 16 vCPUs (AMD EPYC, Intel Xeon).", "r²SCAN relaxation in our DFT code, 2 runs (180 to 184 atoms): 389 to 401 s each on 16 vCPUs (AMD EPYC).", "r²SCAN single point in our DFT code (180 atoms): 829 s on 16 vCPUs (AMD EPYC).", "r²SCAN single point in our DFT code (184 atoms): 149 s on 16 vCPUs (AMD EPYC)."]}